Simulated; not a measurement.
{"formula": "Bi3Al5O12", "space_group": "Ia-3d", "property": "point defect", "of": {"defect": "Al vacancy", "site": ["Al", "24d", 0.375, 0, 0.25]}, "method": {"name": "HSE06 supercell at one k-point, with the atoms held where r²SCAN left them after a search in PBEsol, and corrected for its size", "program": "VASP 6.6.1, with our DFT code for the band gap and the permittivities, and pydefect 0.10.1 for the correction"}, "notes": ["Only the nearest neighbours are listed, so longer bonds may be left out.", "In such a compound of Bi, HSE06's gap may be too wide as well as too narrow, and the levels' depths err with it.", "The remaining notes are on the crystal's structure and ground state.", "With spin–orbit coupling a gap in r²SCAN is usually too narrow, so it needn't be nearer the real one than the gap without."], "caution": "Some of these results are doubtful; see the notes after them.", "structure": {"cell": {"a": 12.269}, "sites": [["Bi", "24c", 0.125, 0, 0.25], ["Al", "16a", 0, 0, 0], ["Al", "24d", 0.375, 0, 0.25], ["O", "96h", 0.0343, 0.0464, 0.6468]], "relaxed_in": "r²SCAN", "starting_structure": "a calculated one from the Alexandria database"}, "values": {"host_band_gap_eV": 4.36, "stable_charges": null, "transition_levels": [{"charges": "+3/+2", "above_valence_band_eV": null, "below_conduction_band_eV": null}, {"charges": "+2/0", "above_valence_band_eV": null, "below_conduction_band_eV": null}, {"charges": "0/-3", "above_valence_band_eV": null, "below_conduction_band_eV": null}]}, "ground_state": {"method": "r²SCAN", "program": "our DFT code", "energy_above_hull_meV_per_atom": 59, "magnetic_order": "none"}, "notes_on_the_results": {"notes": ["Charges from +3 to −3 were calculated, in a supercell of 80 atoms whose images lie 10.6 Å apart. There, at one mean-value k-point, away from Γ, VASP relaxed 45 defect structures with PBEsol, and then, with r²SCAN, the best at each charge that the defect held. A relaxation stops, often at its first step in the second functional, once it is predicted to gain under 4 meV more in the first or 8 meV in the second, and that gain is counted. One that runs out of steps may have up to 50 meV left. The size correction (after Kumagai and Oba) uses a static permittivity of 35. Of two sites it is on the one that is lowest at a charge of −3, by 1.01 eV in PBEsol. Its other charges were started only there, and on another site its levels may differ.", "VASP then ran HSE06 on six of the defect's structures and on the perfect cell, with the atoms held. Those are the states that were stable in r²SCAN or might become so, and the hybrid hasn't tested any other charge. The valence-band top is the perfect cell's highest level, moved by r²SCAN's step from its k-point to the true top, and the gap of 4.4 eV is HSE06's by our DFT code. These values leave out spin–orbit coupling, which narrows the ground state's gap by 0.53 eV.", "As the Fermi level rises through the gap, the defect's charge seems to go from +3 to +2, then 0, then −3. (+3/+2) isn't settled, and came out 0.29 eV above the valence-band top and 4.07 eV below the conduction-band bottom. (+2/0) isn't settled, and came out 0.52 eV above the valence-band top and 3.84 eV below the conduction-band bottom. It takes more than one electron at once, but there the charge +1 lies 0.02 eV higher, so near that a negative U isn't shown. (0/−3) isn't settled: at a charge of −2, the search for a trapped hole found only one that has at most a quarter of its orbital on any one atom, and whose depth this method can't give. Such a carrier can still be a small polaron that one atom shares with its neighbours. By r²SCAN or r²SCAN+rVV10, with the self-interaction taken out, most that we examined had over two thirds of their orbital on seven atoms. Whatever that state's energy, the charges −1 and −3 cross 0.36 eV above the valence-band top and 4.00 eV below the conduction-band bottom. The charge of 0 may not be stable at all, since the state at a charge of −2 may lie lower.", "Counting from the valence-band top, the study from r²SCAN's energies, in the same gap, has (+2/+1) at 0.42 eV; (+1/−3) unsettled at 0.65 eV. Not all of that study's levels are settled.", "At a charge of −3, its 4 nearest O (at first 1.78 Å away) move about 0.25 Å outwards. At a charge of 0, with one unpaired electron and 93% of the atoms' spin on two O, one O atom nearby moves 1.4 Å, and then has 1 O at 1.34 Å. At a charge of +2, with one unpaired electron and 83% of the atoms' spin on three O, one O atom nearby moves 1.8 Å, into the empty site, and then has 2 O at 1.38 Å. At a charge of +3, one O atom nearby moves 1.7 Å, into the empty site, and then has 2 O at 1.40 to 1.45 Å, while one other O atom moves 1.6 Å towards the site, and 4 atoms have between them formed 3 O–O bonds of 1.40 to 1.46 Å.", "At a charge of +1, HSE06 leaves a force of 2.4 eV/Å, net of any in the perfect cell, on an atom of a localised state that misses being stable by 0.02 eV, so that state might gain up to some tenths of an eV by relaxing.", "At a charge of −1 or above, the vacancy's holes can bond the anions around it in many ways. So further starting structures brought those anions together, or moved one towards the empty site. The most promising new structures, if any, were also relaxed in r²SCAN, and count where it finds them clearly lower. A still lower one isn't ruled out. That near the valence-band top, and at so high a charge, (+3/+2) may not lie in the gap at all, given the error of the correction for the cell's size.", "These further numbers aren't settled. By HSE06's own states, at +3, +2, +1, 0, −1 and −3, (0/−3) lies 0.69 eV above the valence-band top.", "The remaining notes are on the crystal's structure and ground state.", "The ground state's band edges weren't searched for again with spin–orbit coupling, so its gap with that may be too wide.", "Without spin–orbit coupling, a wide gap in r²SCAN of an oxide of Bi is typically within about 10% of the measured edge of absorption."], "on_the_method": {"known_error": "This sort of defect wasn't checked systematically, but donors' levels deeper than 0.1 eV were 0.3 eV from measured ones on average, and anion vacancies' 0.5 eV."}}, "run_times": {"this_property": ["Our DFT code, r²SCAN single point (80 atoms, 3×3×3 k-mesh): 10 s on 16 vCPUs (AMD EPYC).", "Our DFT code, HSE06 single point (80 atoms, 2×2×2 k-mesh): 2.2 min on 32 vCPUs (AMD EPYC).", "Our DFT code, r²SCAN single point with band energies (80 atoms, 3×3×3 k-mesh, bands at 4 k-points): 12 s on 16 vCPUs (AMD EPYC).", "Our DFT code, r²SCAN DFPT Γ-point phonons, permittivity and Born charges with their ground state (80 atoms, 3×3×3 k-mesh, further k-points of its own for the field's response): 4.6 min on 16 vCPUs (AMD EPYC).", "pydefect, finite-size charge corrections, 62 runs: 1 to 6 s each on 4 vCPUs, summing to 2.9 min.", "Its runs, timed or not, include those on the perfect crystal, and the semilocal search for the defect's structures."]}}